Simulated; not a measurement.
{"formula": "Zr2NbAl", "space_group": "Cmcm", "property": "relaxed structure and formation energy", "method": {"name": "r²SCAN", "program": "dft", "known_error": "On alloys and other crystals with few anions or none in our tests, it missed measured formation enthalpies by 0.05 eV per atom and volumes by 1.5% on average. Its competing phases and elements may have used any of our builds. Put on one zero, their energies agreed within 0.13 meV per atom in nine of ten, but about one magnetic run in fifty ended in another state."}, "notes": ["A learned potential took the relaxation's first steps, and DFT finished it. No distortion of lower symmetry was looked for, except any that an order of spins or orbitals brings, so the crystal may be unstable against one.", "The hull is built from a list of measured and predicted phases of these elements, in the same method. Most of those were relaxed by a learned potential and then loosely by DFT, which in a few left the potential's cell as it was.", "In our tests the cohesive energies of 22 transition metals missed by 0.4 eV per atom on average, and a compound carries its elements' errors in proportion.", "The states at the Fermi level are averaged over about 0.1 eV.", "The formation energy is relative to ω-Zr (lower in r²SCAN than its usual form), bcc Nb and fcc Al.", "Our list of phases has no other structure of this formula, so none was compared."], "structure": {"cell": {"a": 6.419, "b": 9.991, "c": 4.941}, "sites": [["Zr", "8g", 0.2385, 0.1032, 0.25], ["Nb", "4c", 0, 0.3607, 0.25], ["Al", "4c", 0, 0.8379, 0.25]], "relaxed_in": "r²SCAN", "before_relaxation": {"source": "a guess, made by putting other elements into another crystal's structure, and relaxing or resizing it with learned potentials", "space_group": "Cmcm", "cell": {"a": 6.441, "b": 10.098, "c": 4.892}, "sites": [["Zr", "8g", 0.2413, 0.1047, 0.25], ["Nb", "4c", 0, 0.3577, 0.25], ["Al", "4c", 0, 0.8381, 0.25]]}}, "values": {"formation_energy_eV_per_atom": -0.253, "energy_above_hull_meV_per_atom": 50, "cohesive_energy_eV_per_atom": 5.6, "band_gap_eV": 0.0, "states_at_fermi_level_per_eV_per_atom": 0.74, "unenhanced_sommerfeld_coefficient_mJ_per_K2_per_mol_of_atoms": 1.75, "density_g_per_cm3": 6.34, "volume_Å3_per_atom": 19.8, "magnetic_order": "none", "dimensions_of_bonding": 3, "is_polar": false, "nearest_neighbours_Å": {"Zr–Al": 2.88, "Zr–Nb": 2.95}, "neighbours": {"Zr": "4 Al (1 at 2.88, 2 at 2.97 and 1 at 3.06 Å), 4 Nb (1 at 2.95, 1 at 2.99 and 2 at 3.01 Å) and 4 Zr (1 at 3.06, 2 at 3.22 and 1 at 3.36 Å)", "Nb": "8 Zr (2 at 2.95, 2 at 2.99 and 4 at 3.01 Å) and 4 Al (2 at 3.17 and 2 at 3.22 Å) [anticuboctahedron]", "Al": "8 Zr (2 at 2.88, 4 at 2.97 and 2 at 3.06 Å) and 4 Nb (2 at 3.17 and 2 at 3.22 Å) [anticuboctahedron]"}, "shortest_distances_of_other_pairs_Å": {"Nb–Nb": 3.72}, "lowest_mixture_of_other_formulas": [{"formula": "Zr3Al", "space_group": "Pm-3m", "share_of_atoms": 0.4, "formation_energy_eV_per_atom": -0.309, "structure_is_from": "the Materials Project"}, {"formula": "Zr4Al3", "space_group": "P6/mmm", "share_of_atoms": 0.35, "formation_energy_eV_per_atom": -0.512, "structure_is_from": "the Materials Project"}, {"formula": "Nb", "share_of_atoms": 0.25}], "energy_above_that_mixture_meV_per_atom": 50}, "notes_on_the_results": {"notes": ["The relaxed crystal is itself among the listed phases, one built by analogy with a form of Ti₂NbAl.", "No lower state came from starting with parallel or opposed spins."]}, "run_times": {"relaxation_and_ground_state": ["The learned potential PET-MAD, first guess at the structure, which DFT may not use (8 atoms): 19 s on 4 vCPUs (AMD EPYC).", "r²SCAN single point, 8 runs (8 atoms): from 8 s (192 k-points, light settings) to 23 s (192 k-points, spin-polarised, light settings) on 4 vCPUs (AMD EPYC), summing to 1.8 min.", "r²SCAN single point, 4 runs (16 atoms, spin-polarised, light settings): from 10 s (96 k-points) to 15 s (126 k-points) on 16 vCPUs (AMD EPYC), summing to 50 s.", "r²SCAN relaxation (8 atoms, 240 k-points, 7 steps): 6 s on 16 vCPUs (AMD EPYC).", "r²SCAN single point with band energies (8 atoms, 256 k-points, bands at 250 k-points): 8 s on 16 vCPUs (AMD EPYC).", "Together these used 26 vCPU-minutes."]}}